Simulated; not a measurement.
{"formula": "CuInS2", "space_group": "P-4m2", "property": "point defect", "of": {"defect": "N on S's site"}, "method": {"name": "HSE06 supercell at one k-point, with the atoms relaxed from where r²SCAN left them after a search in PBEsol, and corrected for its size, with r²SCAN's changes of energy in a larger supercell of 96 atoms", "program": "VASP 6.6.1, with our DFT code for the band gap and the permittivities, our DFT code for the step to the valence-band top and the gap's change on relaxing, and pydefect 0.10.1 for the correction", "known_error": "Only two deep acceptors' levels were checked, which were 0.06 and 0.13 eV deeper than measured; those tests had no larger supercell and no relaxation in the hybrid. Any check of this hybrid's levels against measurement, here or in the notes, used r²SCAN's step from the supercell's highest filled level to the valence-band top. None was repeated with the hybrid's own step, which is used here. That step is calculated in our DFT code, and is taken to be the same in VASP."}, "notes": ["Charges from +1 to −1 were calculated, in a supercell of 48 atoms whose images lie 10.4 Å apart. There, at one mean-value k-point, away from Γ, VASP relaxed 14 defect structures with PBEsol, and then, with r²SCAN, the best at each charge that the defect held. A relaxation stops, often at its first step in the second functional, once it is predicted to gain under 4 meV more in the first or 8 meV in the second, and that gain is counted. One that runs out of steps may have up to 50 meV left. The size correction (after Kumagai and Oba) uses a static permittivity of 11.7 to 12.3 by axis. Across a direct gap of only 0.32 eV that permittivity may be too large, and so the correction too small.", "Only the nearest neighbours are listed, so longer bonds may be left out.", "The remaining notes are on the crystal's structure and ground state.", "r²SCAN puts Cu's and Ag's filled d levels too high, so such a compound's gap is typically 0.6 to 1.1 eV too narrow, and can close."], "caution": "Some of these results are doubtful; see the notes after them.", "values": {"host_band_gap_eV": 1.23, "stable_charges": [0, -1], "transition_levels": [{"charges": "0/-1", "above_valence_band_eV": null, "below_conduction_band_eV": null}]}, "structure": {"cell": {"a": 3.932, "c": 5.49}, "sites": [["Cu", "1a", 0, 0, 0], ["In", "1c", 0.5, 0.5, 0.5], ["S", "2g", 0, 0.5, 0.2222]], "relaxed_in": "r²SCAN", "starting_structure": "a calculated one from the Open Quantum Materials Database"}, "ground_state": {"method": "r²SCAN", "program": "our DFT code", "energy_above_hull_meV_per_atom": 0, "magnetic_order": "none"}, "notes_on_the_results": {"notes": ["VASP then relaxed the perfect cell and three of the defect's structures in HSE06, on the same lattice. The perfect cell's atoms moved by up to 0.03 Å, which gained 0.12 eV, and the defect's structures were given the same moves beforehand. The valence-band top is the perfect cell's highest level, moved by HSE06's own step from its k-point to the true top. The gap of 1.23 eV is HSE06's by our DFT code on r²SCAN's structure, plus the 0.11 eV by which relaxing widened it in the crystal's own cell. The step from the perfect cell's highest filled level to the valence-band top is 0.12 eV, by two HSE06 runs in our DFT code: the relaxed perfect supercell at its one k-point, and the crystal's own cell on a k-mesh, with its atoms given that part of the supercell's moves which keeps the crystal's symmetry. Having only one k-point shifts that level, usually downwards through the exact exchange, and counting the step from it cancels that error.", "A carrier that is widely spread in r²SCAN isn't shown to be localised in the hybrid. In so small a cell its exchange with itself and the size correction then make its level too deep, so that isn't settled. In our tests such acceptors came out 0.15 to 0.35 eV deeper than measured.", "With r²SCAN, VASP also relaxed the states that are stable or nearly so in a larger supercell, of 96 atoms whose images lie 13.5 Å apart, and corrected them likewise. That changed their energies by 0.00 eV at 0 and +0.01 eV at −1. HSE06 wasn't run in that cell, and its energies at those charges are given the same changes.", "As the Fermi level rises through the gap, the defect's charge goes from 0 to −1. (0/−1) isn't settled, and came out 0.51 eV above the valence-band top and 0.72 eV below the conduction-band bottom. No positive state was found to be stable in the gap.", "Counting from the valence-band top, the study from r²SCAN's energies, in HSE06's gap of 1.12 eV on r²SCAN's structure, has (0/−1) at 0.17 eV.", "At a charge of −1, it has 2 Cu at 1.99 Å and 2 In at 2.09 Å, where S had 2 Cu at 2.33 Å and 2 In at 2.47 Å. At a charge of 0, with one unpaired electron and 74% of the atoms' spin on two Cu and one N, it has 2 Cu at 1.98 Å and 2 In at 2.12 Å, where S had 2 Cu at 2.33 Å and 2 In at 2.47 Å.", "The defect's own relaxation in HSE06 gained 0.02 eV at +1, 0.05 eV at 0 and 0.01 eV at −1.", "The following capture's numbers are only for information, and aren't settled, since its level isn't. At a charge of 0 the defect can capture an electron from the conduction-band bottom, which frees 0.72 eV. The atoms then move, by 2.3 amu^½ Å in mass-weighted distance, and give 0.17 eV to phonons, so the emission peaks at 0.55 eV. Of that relaxation, 0.07 eV is the correction for the cell's size, mostly for the ions' polarisation beyond it. The motion and its forces are only those within the cell. By the forces that set off that motion, the phonons' mean energy is 30 meV, and so the Huang–Rhys factor is 5.7. That makes the band 0.17 eV wide at half its height in the cold, and 0.23 eV at 300 K. The two states' parabolas cross 0.44 eV up, which is the classical barrier to capture without light. Any error in HSE06's gap passes into these energies.", "Another form of this crystal is 1 meV per atom lower, so this one may be unstable to a distortion that this supercell can't hold."]}, "run_times": {"this_property": ["Our DFT code, r²SCAN single point (4 atoms, 96 k-points): 11 s on 4 vCPUs (AMD EPYC 7R43).", "Our DFT code, HSE06 single point with band energies (4 atoms, 245 k-points, bands at 4 k-points): 37 s on 16 vCPUs (AMD EPYC).", "Our DFT code, r²SCAN single point with band energies (4 atoms, 216 k-points, bands at 4 k-points): 7 s on 4 vCPUs (AMD EPYC).", "Our DFT code, r²SCAN DFPT Γ-point phonons, permittivity and Born charges with their ground state (4 atoms, 490 k-points, 5,415-point k-mesh for the density and further k-points of its own for the field's response): 2.0 min on 4 vCPUs (Intel Xeon Platinum 8488C).", "pydefect, finite-size charge corrections, 17 runs: 2 to 4 s each on 4 vCPUs, summing to 42 s.", "Our DFT code, HSE06 single point of the perfect supercell for the step to the valence-band top (48 atoms, 1 k-point): 18 s on 16 vCPUs (Intel Xeon).", "Our DFT code, HSE06 single point with band edges, on the relaxed atoms, for the step to the valence-band top (4 atoms, 245 k-points): 12 s on 16 vCPUs (Intel Xeon).", "Our DFT code, HSE06 single point with band edges for the step to the valence-band top (4 atoms, 245 k-points): 5 s on 16 vCPUs (Intel Xeon).", "Its runs, timed or not, include those on the perfect crystal, and the semilocal search for the defect's structures."]}}